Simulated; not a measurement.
{"formula": "Y2SiO5", "space_group": "Pnma", "property": "large polarons", "method": {"name": "r²SCAN, by Fröhlich's model and Feynman's solution of it, from the band masses, the Born charges and the vibrations at Γ", "program": "dft", "known_error": "In our tests on six simple semiconductors and halides, the electrons' coupling lay within 20% of the value that follows from measurements in five (listed by Devreese, arXiv:cond-mat/0004497) and was half of it in CuCl (whose measured phonon we took from memory), and holes, edges of d or f bands and compounds of Pb, Bi or Po weren't tested."}, "notes": ["Masses are in electron masses, at the polar phonons' energy from each band edge, and α is the Fröhlich coupling. The model leaves out short-range forces, which can trap a carrier whatever its α.", "Here k is in the reciprocal vectors of the cell that is given.", "The remaining notes are on the crystal's structure and ground state.", "The gap in r²SCAN is typically 20 to 30% too narrow, by our tests."], "caution": "The crystal's structure or ground state is in some doubt; see the notes after the results.", "structure": {"cell": {"a": 10.12, "b": 3.651, "c": 10.704}, "sites": [["Y", "4c", 0.0999, 0.25, 0.214], ["Y", "4c", 0.1395, 0.25, 0.5527], ["Si", "4c", 0.1827, 0.25, 0.8719], ["O", "4c", 0.0249, 0.25, 0.8436], ["O", "4c", 0.2228, 0.25, 0.0247], ["O", "4c", 0.2662, 0.25, 0.7342], ["O", "4c", 0.2772, 0.25, 0.3744], ["O", "4c", 0.4902, 0.25, 0.1055]], "relaxed_in": "r²SCAN", "starting_structure": "a calculated one from the Alexandria database"}, "values": {"electron_frohlich_coupling": 2.8, "electron_polaron_binding_meV": 181, "electron_polaron_mass_m_e": 1.0, "hole_frohlich_coupling": null, "hole_polaron_binding_meV": null, "hole_polaron_mass_m_e": null, "mean_longitudinal_polar_phonon_meV": 62}, "ground_state": {"method": "r²SCAN", "program": "dft", "energy_above_hull_meV_per_atom": 80, "magnetic_order": "none"}, "notes_on_the_results": {"notes": ["ε∞ is 3.53 and ε₀ is 36.7, and 1/ε∞ − 1/ε₀, as a mean over directions, is 0.242. The longitudinal polar modes that screen most lie between 21 and 110 meV. One mean stands for them only roughly.", "Electrons, at Γ: the conductivity mass is 0.56, and α uses ⟨√m⟩² = 0.56. Summed over the polar modes, α is 2.80, and with a mean phonon of 62 meV the length √(ħ/2mω) is 10.5 Å. The polaron is bound by 181 meV, and its mass is 1.0. Another valley at a point near k = (0, 0.33, 0), 0.13 eV further from the gap, is left out.", "Holes, at a point near k = (0.08, 0.43, 0.02): their bands are flat in some direction, so they have no mass, and the model doesn't apply.", "The remaining notes are on the crystal's structure and ground state.", "The crystal lies 80 meV per atom above another structure of this formula, a measured one (COD 1542007) in space group C2/c."]}, "run_times": {"this_property": ["r²SCAN DFPT Γ-point phonons, permittivity and Born charges with their ground state (32 atoms, 32 k-points, further k-points of its own for the field's response): 91 s on 16 vCPUs (AMD EPYC).", "r²SCAN single point with band energies, 5 runs (32 atoms, 32 k-points): from 8 s (bands at 15 k-points) to 50 s (bands at 393 k-points) on 16 vCPUs (AMD EPYC), summing to 91 s.", "r²SCAN single point with band energies (32 atoms, 32 k-points, bands at 1 k-point): 16 s on 4 vCPUs (AMD EPYC).", "Together these used 50 vCPU-minutes."]}}